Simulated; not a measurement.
{"formula": "ScPdAgIn", "space_group": "F-43m", "property": "Bader charges", "method": {"name": "r²SCAN, with Bader's analysis of the density", "program": "our DFT code", "known_error": "In our tests on over 100 crystals, our DFT code's and VASP's mean charges of an element differed by 0.01 e in the median, and by about 0.3 e at most, in perchlorates, where our DFT code's match a calculation with all the electrons."}, "notes": ["A Bader charge is not an oxidation state: in a salt it's usually smaller, and in an alloy it also counts how the atoms share the space.", "Our own script averages the atoms' charges, and gives any maximum of the density on a bond between two like atoms of a non-metal or metalloid to those atoms.", "Electrons between the atoms, as in an electride, count as an atom's unless the density has a maximum there."], "values": {"mean_charges_e": {"Sc": 1.6, "Pd": -1.1, "Ag": -0.66, "In": 0.16}, "mean_basin_volumes_Å3": {"Sc": 11.1, "Pd": 22.1, "Ag": 20.5, "In": 19.2}}, "structure": {"cell": {"a": 6.633}, "sites": [["Sc", "4a", 0, 0, 0], ["Pd", "4c", 0.25, 0.25, 0.25], ["Ag", "4d", 0.75, 0.75, 0.75], ["In", "4b", 0.5, 0.5, 0.5]], "relaxed_in": "r²SCAN", "starting_structure": "a calculated one from the Open Quantum Materials Database"}, "ground_state": {"method": "r²SCAN", "program": "our DFT code", "energy_above_hull_meV_per_atom": 15, "magnetic_order": "none"}, "run_times": {"this_property": ["Our DFT code, r²SCAN single point with Bader charges (4 atoms, 14×14×14 k-mesh): 13 s on 4 vCPUs (AMD EPYC)."]}}